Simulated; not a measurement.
{"formula": "Y2Pd3PtAl2", "space_group": "P3m1", "property": "electric field gradients and quadrupole couplings", "method": {"name": "r²SCAN", "program": "our DFT code", "known_error": "These runs use's own PAW data, which differ from the ground state's."}, "notes": ["The gradients are for atoms at rest. Vzz is the tensor's principal value of largest size. A coupling is the size of eQVzz/h, for the isotope's tabulated quadrupole moment Q (Stone, IAEA, INDC(NDS)-0833, 2021). A site's number counts its element's sites in the structure's order.", "Spin–orbit coupling is left out, which can move the gradients at and beside Pt. In our tests it moved some heavy elements' by next to nothing, and Bi's in Bi₂Se₃ by over half.", "We haven't compared a gradient at Pt with measurement, so the known error doesn't cover it."], "caution": "Some of these results are doubtful; see the notes after them.", "structure": {"cell": {"a": 4.334, "c": 9.199}, "sites": [["Y", "1a", 0, 0, 0], ["Y", "1b", "1/3", "2/3", 0.4964], ["Pd", "1a", 0, 0, 0.3301], ["Pd", "1a", 0, 0, 0.6697], ["Pd", "1b", "1/3", "2/3", 0.8234], ["Pt", "1b", "1/3", "2/3", 0.1706], ["Al", "1c", "2/3", "1/3", 0.2402], ["Al", "1c", "2/3", "1/3", 0.7462]], "relaxed_in": "r²SCAN", "starting_structure": "a calculated one from the Open Quantum Materials Database"}, "values": {"sites": {"Y1": {"Vzz_1e21_V_per_m2": -5.3, "asymmetry": 0.0}, "Y2": {"Vzz_1e21_V_per_m2": -6.25, "asymmetry": 0.0}, "Pd1": {"Vzz_1e21_V_per_m2": -1.65, "asymmetry": 0.0, "isotope": "105Pd", "quadrupole_coupling_size_MHz": 26.3, "highest_NQR_line_MHz": 7.89}, "Pd2": {"Vzz_1e21_V_per_m2": -1.04, "asymmetry": 0.0, "isotope": "105Pd", "quadrupole_coupling_size_MHz": 16.6, "highest_NQR_line_MHz": 4.99}, "Pd3": {"Vzz_1e21_V_per_m2": -0.06, "asymmetry": 0.0, "isotope": "105Pd", "quadrupole_coupling_size_MHz": 0.895, "highest_NQR_line_MHz": 0.268}, "Pt": {"Vzz_1e21_V_per_m2": 2.67, "asymmetry": 0.0, "Vzz_axis": "along c"}, "Al1": {"Vzz_1e21_V_per_m2": 3.35, "asymmetry": 0.0, "isotope": "27Al", "quadrupole_coupling_size_MHz": 11.9, "highest_NQR_line_MHz": 3.56}, "Al2": {"Vzz_1e21_V_per_m2": 3.56, "asymmetry": 0.0, "isotope": "27Al", "quadrupole_coupling_size_MHz": 12.6, "highest_NQR_line_MHz": 3.79}}}, "ground_state": {"method": "r²SCAN", "program": "our DFT code", "energy_above_hull_meV_per_atom": 13, "magnetic_order": "none"}, "notes_on_the_results": {"notes": ["At Pt, a coarser mesh of k-points changes the gradient by 5%.", "By Löwdin's projections in our DFT code, Pt's d orbitals hold 9.05 electrons, and dxy + dx²−y² − (dxz + dyz)/2 − dz² is −0.07, with z along the axis of Vzz. These counts move charge from anions to cations, so they compare only between sites with like neighbours, and to about 0.03 electron. A positive imbalance makes Vzz more positive, but uneven p orbitals, which aren't counted, often outweigh it.", "The gradient at Pd1, Pd2, Pd3 and Pt is what is left of large parts that cancel. In our repeats of gradients over 0.3 × 10²¹ V/m² that passed our other checks, our DFT code's and VASP's sizes differed by over a quarter at 3 of 36 sites of Pd.", "At Y1, Y2, Pd1, Pd2, Pd3, Al1 and Al2, a coarser mesh of k-points may change the gradient by up to a quarter, or by 0.04 × 10²¹ V/m² where it is small."]}, "run_times": {"this_property": ["Our DFT code, r²SCAN single point with electric field gradients (8 atoms, 3,087 k-points): 70 s on 4 vCPUs (Intel Xeon).", "Our DFT code, r²SCAN single point with electric field gradients on a coarser k-mesh as a check (8 atoms, 1,575 k-points): 74 s on 4 vCPUs (Intel Xeon).", "Our DFT code, r²SCAN single point (8 atoms, 882 k-points): 37 s on 4 vCPUs (AMD EPYC).", "Together these used 12 vCPU-minutes."]}}